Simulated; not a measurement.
{"formula": "SrPt2Si2", "space_group": "P4/nmm", "property": "relaxed structure and formation energy", "method": {"name": "r²SCAN", "program": "our DFT code", "known_error": "On alloys and other crystals with few anions or none in our tests, it missed measured formation enthalpies by 0.05 eV per atom and volumes by 1.5% on average. Its competing phases and elements may have used any of our builds. Put on one zero, their energies agreed within 0.13 meV per atom in nine of ten, but about one magnetic run in fifty ended in another state."}, "notes": ["A learned potential took the relaxation's first steps, and DFT finished it. No distortion of lower symmetry was looked for, except any that an order of spins or orbitals brings, so the crystal may be unstable against one.", "The values with spin–orbit coupling rest on a further run, with no atom moved. All the others leave it out. In our tests on six compounds, our DFT code and VASP differed by 0.01 eV per atom on average in the coupling's effect on the formation energy.", "The hull is built from a list of measured and predicted phases of these elements, in the same method. Most of those were relaxed by a learned potential and then loosely by DFT, which in a few left the potential's cell as it was.", "In our tests the cohesive energies of 22 transition metals missed by 0.4 eV per atom on average, and a compound carries its elements' errors in proportion.", "The states at the Fermi level are averaged over about 0.1 eV.", "A label such as Pt1 counts that element's sites, in the structure's order.", "The formation energy is relative to fcc Sr (ferromagnetic in r²SCAN, unlike the real metal; the moments lower that metal by about 8 meV per Sr atom), fcc Pt and diamond Si."], "values": {"formation_energy_eV_per_atom": -0.975, "energy_above_hull_meV_per_atom": 29, "cohesive_energy_eV_per_atom": 5.47, "band_gap_eV": 0.0, "states_at_fermi_level_per_eV_per_atom": 0.41, "unenhanced_sommerfeld_coefficient_mJ_per_K2_per_mol_of_atoms": 0.97, "density_g_per_cm3": 9.68, "volume_Å3_per_atom": 18.33, "magnetic_order": "none", "formation_energy_with_spin_orbit_eV_per_atom": -0.961, "band_gap_with_spin_orbit_eV": 0.0, "states_at_fermi_level_with_spin_orbit_per_eV_per_atom": 0.42, "dimensions_of_bonding": 3, "is_polar": false, "nearest_neighbours_Å": {"Pt–Si": 2.47, "Sr–Si": 3.25}, "neighbours": {"Sr": "8 Si (4 at 3.25 and 4 at 3.29 Å) and 8 Pt (4 at 3.27 and 4 at 3.32 Å) [1 more Si at 3.78 Å]", "Pt1": "4 Si at 2.49 Å, 4 Pt at 3.04 Å and 4 Sr at 3.32 Å", "Pt2": "5 Si (4 at 2.47 and 1 at 2.50 Å) and 4 Sr at 3.27 Å", "Si1": "4 Pt at 2.47 Å, 4 Si at 3.04 Å and 4 Sr at 3.25 Å", "Si2": "5 Pt (4 at 2.49 and 1 at 2.50 Å) and 4 Sr at 3.29 Å [1 more Sr at 3.78 Å]"}, "lowest_mixture_of_other_formulas": [{"formula": "SrPt4Si4", "space_group": "I4", "share_of_atoms": 0.6, "formation_energy_eV_per_atom": -0.874, "structure_is_from": "OQMD"}, {"formula": "SrPtSi", "space_group": "P2_13", "share_of_atoms": 0.4, "formation_energy_eV_per_atom": -1.095, "structure_is_from": "the Materials Project"}], "energy_above_that_mixture_meV_per_atom": -13}, "structure": {"origin_choice": 2, "cell": {"a": 4.297, "c": 9.926}, "sites": [["Sr", "2c", 0.25, 0.25, 0.2548], ["Pt", "2a", 0.75, 0.25, 0], ["Pt", "2c", 0.25, 0.25, 0.622], ["Si", "2b", 0.75, 0.25, 0.5], ["Si", "2c", 0.25, 0.25, 0.8736]], "relaxed_in": "r²SCAN", "before_relaxation": {"source": "a calculated one from the Open Quantum Materials Database", "space_group": "P4/nmm", "origin_choice": 2, "cell": {"a": 4.316, "c": 10.003}, "sites": [["Sr", "2c", 0.25, 0.25, 0.255], ["Pt", "2a", 0.75, 0.25, 0], ["Pt", "2c", 0.25, 0.25, 0.6224], ["Si", "2b", 0.75, 0.25, 0.5], ["Si", "2c", 0.25, 0.25, 0.8731]]}}, "notes_on_the_results": {"notes": ["The crystal lies 29 meV per atom above another structure of this formula, one from our own calculations in space group C2/c. That structure has a formation energy of −1.004 eV per atom and 20.8 Å³ per atom, and is listed with 10 atoms in its primitive cell. On its own mesh of k-points, that structure's gap is zero in r²SCAN.", "The relaxed crystal is itself among the listed phases, one from OQMD.", "No lower state came from starting with parallel or opposed spins."]}, "run_times": {"relaxation_and_ground_state": ["The learned potential PET-MAD, first guess at the structure, which DFT may not use (10 atoms): 12 s on 4 vCPUs (AMD EPYC).", "Our DFT code, r²SCAN single point, 9 runs (10 atoms): from 7 s (196 k-points, light settings) to 17 s (192 k-points, spin-polarised, light settings) on 4 vCPUs (AMD EPYC), summing to 1.8 min.", "Our DFT code, r²SCAN single point, 3 runs (20 atoms, spin-polarised, light settings): from 12 s (100 k-points) to 16 s (96 k-points) on 16 vCPUs (AMD EPYC), summing to 41 s.", "Our DFT code, r²SCAN relaxation (10 atoms, 196 k-points, 5 steps): 18 s on 4 vCPUs (AMD EPYC).", "Our DFT code, r²SCAN single point with band energies (10 atoms, 256 k-points, bands at 126 k-points): 7 s on 16 vCPUs (AMD EPYC).", "Our DFT code, r²SCAN single point with density of states (10 atoms, 147 k-points, 1,176-point k-mesh for the density of states): 14 s on 4 vCPUs (AMD EPYC).", "Our DFT code, r²SCAN+SOC single point with density of states (10 atoms, 147 k-points, 1,176-point k-mesh for the density of states): 29 s on 16 vCPUs (AMD EPYC).", "Together these used 31 vCPU-minutes."]}}